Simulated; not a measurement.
{"formula": "Y2O2S", "space_group": "P-3m1", "property": "Seebeck coefficient against doping and temperature", "of": {"carriers": "electrons"}, "method": {"name": "Boltzmann equation at a constant relaxation time, on HSE06's bands with spin–orbit coupling, as our own script fitted them to its levels and r²SCAN's", "program": "The DFT code and BoltzTraP2 26.3.1", "known_error": "In our only tests with gaps over 1 eV in r²SCAN, on three oxides and TiCoSb, whose gaps reach 2.2 eV, it fell short of all 14 measured coefficients, typically by a third."}, "notes": ["BoltzTraP2 interpolated the bands from 133 k-points that symmetry leaves distinct, and misses further points near the edges by about 1 meV.", "Each mass is that of one parabolic band with as many electrons and the same conductivity or Seebeck coefficient.", "The values without an axis are for grains of all orientations side by side.", "While one sign of carrier conducts, the coefficient depends on how the relaxation time changes with energy, and not on its length. The second set of values has scattering in proportion to the density of states, which in doped crystals missed measurements by more, nearly always falling short, and sometimes had the wrong sign.", "Doping only moves the Fermi level in the static crystal's bands, which is crude at 10²¹ per cm³. Phonon drag and polarons are left out, and whether the crystal can be so doped or so heated isn't calculated.", "The remaining notes are on the crystal's structure and ground state.", "The gap in r²SCAN is typically 20 to 30% too narrow, by our tests."], "caution": "Some of these results are doubtful; see the notes after them.", "values": {"net_doping_per_cm3": [1e+18, 1e+19, 1e+20, 1e+21], "seebeck_coefficient_microvolt_per_K": {"300 K": [-500, -304, -129, -41], "600 K": [-596, -399, -211, -80], "900 K": [-659, -461, -269, -116]}, "seebeck_coefficient_with_scattering_by_density_of_states_microvolt_per_K": {"300 K": [-448, -254, -90, -13], "600 K": [-537, -340, -154, -26], "900 K": [-589, -391, -199, -45]}, "seebeck_coefficient_by_axis_microvolt_per_K": {"a": {"300 K": [-499, -303, -128, -39], "600 K": [-594, -397, -209, -76], "900 K": [-655, -457, -265, -108]}, "c": {"300 K": [-501, -306, -131, -44], "600 K": [-600, -403, -216, -90], "900 K": [-669, -471, -280, -131]}}, "conductivity_over_relaxation_time_1e18_per_ohm_m_s": {"300 K": [0.042, 0.42, 4.1, 35], "600 K": [0.04, 0.4, 3.9, 33], "900 K": [0.037, 0.37, 3.6, 31]}, "conductivity_over_relaxation_time_by_axis_1e18_per_ohm_m_s": {"a": {"300 K": [0.045, 0.45, 4.4, 36], "600 K": [0.043, 0.42, 4.2, 35], "900 K": [0.039, 0.39, 3.8, 32]}, "c": {"300 K": [0.035, 0.35, 3.4, 31], "600 K": [0.034, 0.34, 3.3, 31], "900 K": [0.032, 0.32, 3.2, 30]}}, "fermi_level_above_the_conduction_band_bottom_eV": {"300 K": [-0.08, -0.02, 0.06, 0.29], "600 K": [-0.23, -0.11, 0.03, 0.28], "900 K": [-0.4, -0.21, -0.02, 0.25]}, "conductivity_mass_in_electron_masses": {"300 K": [0.68, 0.68, 0.69, 0.81], "600 K": [0.71, 0.71, 0.73, 0.84], "900 K": [0.76, 0.76, 0.78, 0.9]}, "seebeck_mass_in_electron_masses": {"300 K": [1.1, 1.1, 1.1, 1.4], "600 K": [1.1, 1.1, 1.1, 1.4], "900 K": [1.2, 1.2, 1.2, 1.4]}, "highest_power_factor_over_relaxation_time_1e10_W_per_m_K2_s": {"300 K": 6.7, "600 K": 22, "900 K": 42}, "doping_at_that_power_factor_per_cm3": {"300 K": 1e+20, "600 K": 7e+20, "900 K": 1e+21}, "seebeck_coefficient_at_that_power_factor_microvolt_per_K": {"300 K": -129, "600 K": -97, "900 K": -116}, "with_a_coefficient_of_at_least_100_microvolt_per_K": {"highest_power_factor_over_relaxation_time_1e10_W_per_m_K2_s": {"600 K": 22}, "doping_at_that_power_factor_per_cm3": {"600 K": 6e+20}, "seebeck_coefficient_at_that_power_factor_microvolt_per_K": {"600 K": -101}}, "gap_of_these_bands_eV": 4.1}, "structure": {"cell": {"a": 3.792, "c": 6.6}, "sites": [["Y", "2d", "1/3", "2/3", 0.2831], ["O", "2d", "1/3", "2/3", 0.6292], ["S", "1a", 0, 0, 0]], "relaxed_in": "r²SCAN", "starting_structure": "a calculated one from the Materials Project"}, "ground_state": {"method": "r²SCAN", "program": "dft", "energy_above_hull_meV_per_atom": 0, "magnetic_order": "none"}, "notes_on_the_results": {"notes": ["The bands are r²SCAN's, corrected by a fit to HSE06's own levels at 60 k-points. Near the edges the fit misses a point that is left out of it by about 1 meV, on average.", "The bands have a gap of 4.10 eV, against a gap of 3.38 eV in r²SCAN with spin–orbit coupling.", "Within 0.3 eV of their bottom, the conduction bands have minima at K (2 valleys) and at Γ (one valley, 0.18 eV higher). Valleys with a barrier of under 15 meV between them count as one.", "The highest power factor is sought among the dopings of 10¹⁷ to 10²¹ per cm³ that give the coefficient the carriers' own sign, and leave the Fermi level within 0.5 eV of the gap. At 900 K it is still rising at one of those limits. At 600 K its coefficient is under 100 μV/K in size, so the carriers' own conduction of heat would leave a poor thermoelectric."]}, "run_times": {"this_property": ["r²SCAN+SOC single point with band energies, 3 runs (5 atoms, 144 k-points): from 10 s (bands at 4 k-points) to 20 s (bands at 69 k-points) on 4 vCPUs (Intel Xeon), summing to 42 s.", "r²SCAN+SOC single point with band energies (5 atoms, 144 k-points, bands at 96 k-points): 10 s on 16 vCPUs (Intel Xeon).", "Gaussian-process model of a hybrid's correction to the bands, 3 runs: 1 to 2 s each on 4 vCPUs (AMD EPYC), summing to 5 s.", "HSE06+SOC single point with band energies, 2 runs (5 atoms, 75 k-points, light settings): 70 s (bands at 20 k-points) and 83 s (bands at 28 k-points) on 16 vCPUs (Intel Xeon).", "BoltzTraP2, band interpolation and Boltzmann transport (5 atoms, 4 bands, 133 irreducible k-points): 4 s on 4 vCPUs (AMD EPYC).", "BoltzTraP2, band interpolation and search for valleys (5 atoms, 4 bands, 133 irreducible k-points): 2 s on 4 vCPUs (AMD EPYC).", "Together these used 47 vCPU-minutes."]}}